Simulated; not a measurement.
{"formula": "LaCu5Si3", "space_group": "Cmcm", "property": "orbital make-up of the electronic states", "method": {"name": "r²SCAN, with Löwdin's projections of the states", "program": "our DFT code", "known_error": "In our tests on 61 crystals, our DFT code and VASP agreed within 0.05 eV on a centre and 1 point on a share nine times in ten, but another choice of orbitals often changes a share by 10 to 60% of itself, and typically moves a centre by 0.1 eV, or by 0.3 for an early metal's d and 0.7 for a metal's p."}, "notes": ["Our DFT code projects the states on free atoms' orbitals, made orthogonal by Löwdin's method, and our own script averages over energy, so counts and shares are approximate.", "A shell's centre is the mean energy of the middle 80% of its filled states, over all its element's atoms, and its marks are the means around their 10% and 90% points. Its count includes its share of the bonds, so a formally empty shell has one too.", "Energies are from the Fermi level, and states are counted down to −12 eV, or −17 for La 5d and Si 3p. A shell may have gaps between its marks, so its centre is a mean and needn't be a level. Weight in a distant band can pull a mark far out, and the centre too.", "Densities of states are of both spins, and are converged to about 5%, except beside narrow peaks and in dips. Those at the Fermi level are averaged over about 0.1 eV, so beside a steep edge they take in its tail.", "The rest of the states lies in shells that aren't named, such as most elements' outer s, or in no orbital, as between the atoms. Most metals' empty p shells aren't projected on, so their neighbours' counts and shares take in part of that weight.", "The d shell of La is wide enough to take in part of the neighbours' states, so its weight in the filled states and at the Fermi level can be too high.", "The f shell of La is empty in the free atom, so its count is mixed in from other states, and its weight in the filled states and at the Fermi level depends much on the projection."], "values": {"filled_shells": {"La 5d": {"electrons_per_atom": 2.3, "centre_eV": -2.58, "lower_mark_eV": -7.5, "upper_mark_eV": -0.4}, "La 4f": {"electrons_per_atom": 0.2, "centre_eV": -1.69, "lower_mark_eV": -5.3, "upper_mark_eV": -0.1}, "Cu 3d": {"electrons_per_atom": 9.7, "centre_eV": -3.75, "lower_mark_eV": -5.0, "upper_mark_eV": -2.5}, "Si 3p": {"electrons_per_atom": 3.3, "centre_eV": -3.57, "lower_mark_eV": -6.7, "upper_mark_eV": -0.7}}, "states_at_the_fermi_level_per_eV_per_atom": 0.37, "mean_states_per_eV_per_atom_in_ranges_from_the_fermi_level": {"−1.5 to 0 eV": 0.42, "−0.3 to 0 eV": 0.4, "0 to 0.3 eV": 0.3, "0 to 1.5 eV": 0.26}, "shares_at_the_fermi_level_percent": {"Si 3p": 45, "Cu 3d": 21, "La 5d": 16, "La 4f": 4, "the rest": 13}, "states_at_the_fermi_level_per_eV_per_atom_of_its_element": {"La 5d": 0.54, "La 4f": 0.14, "Cu 3d": 0.14, "Si 3p": 0.51}}, "structure": {"cell": {"a": 3.847, "b": 11.991, "c": 11.832}, "sites": [["La", "4c", 0, 0.1672, 0.25], ["Cu", "4a", 0, 0, 0], ["Cu", "8f", 0, 0.1936, 0.5619], ["Cu", "8f", 0, 0.4462, 0.1487], ["Si", "4c", 0, 0.8826, 0.25], ["Si", "8f", 0, 0.3856, 0.5424]], "relaxed_in": "r²SCAN", "starting_structure": "a calculated one from the Alexandria database"}, "ground_state": {"method": "r²SCAN", "program": "our DFT code", "energy_above_hull_meV_per_atom": 50, "magnetic_order": "none"}, "notes_on_the_results": {"notes": ["Within 1.5 eV of the Fermi level the density of states, per eV and atom and averaged over about 0.1 eV, is highest (0.56) at −1.25 eV. Within 1.5 eV of the Fermi level it is lowest (0.19) at +0.50 eV."]}, "run_times": {"this_property": ["Our DFT code, r²SCAN single point with density of states (18 atoms, 300 k-points, 1,944-point k-mesh for the density of states): 2.0 min on 16 vCPUs (AMD EPYC)."]}}